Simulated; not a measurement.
{"material": "Cu(111) on SiC(10−10) (4H structure)", "family": "metal films on covalent crystals", "design": {"metal": "Cu(111)", "substrate": "4H-SiC(10-10)"}, "interface": "Cu(111) on SiC(10−10) (4H structure)", "metal_structure": "fcc", "model": "A clean film on a clean face, at 0 K. It is strained to a common cell with at least six of its atoms to a layer, and never to a smaller one or a multiple of that, even where the two lattices match, so it usually meets the face at many different sites. The work of adhesion is the work to part them, or twice the metal's surface energy if that is less. The contact angle follows from it by the Young–Dupré equation.", "method": "r²SCAN+rVV10 with PAW at 450 eV, in the DFT code. The learned potential PET-MAD searched for the face's reconstruction and the film's placing, and DFT relaxed the lowest that it found, with the ceramic's lower half held and the film's outer layers rigid. There is no dipole correction. Each material's crystal and surface energy, and an insulator's band edges, were calculated once beforehand, and aren't among this design's timed runs.", "check_against_measurements": {"summary": "This method failed its check. The work of adhesion was compared with published wetting, mostly read at second hand. Nearly all is of liquid drops, whose works were divided by 0.78, the median ratio of the liquids' measured tensions to the calculated surface energies. On 27 pairs, changes were 0.65 J/m² off, where 0.45 was allowed and predicting none gives 0.61, and the values were 0.7 J/m² too high on average, perhaps because the measured faces were oxidised. Changes of metal on one crystal were 0.44 off, against 0.70, and changes of crystal 0.92, against 0.36. The angle was not scored, and the height and the barrier are unchecked. Only six of the listed crystals were compared, and no film of Sb, Bi or a compound.", "properties": {}}, "known_limit": "The work to part is the strained film's, while the metal's surface energy is the unstrained one. The contact angle, the cap on the work of adhesion and any interface energy therefore mix the two, and may be biased where the strain changes the film's area by over 5%, as it does in this cell. The size of that bias wasn't calculated.", "work_of_adhesion_J_per_m2": 2.81, "work_to_part_J_per_m2": 2.81, "work_to_part_before_sides_relax_J_per_m2": 3.67, "work_to_part_by_PET_MAD_J_per_m2": 2.59, "given_back_as_sides_relax_J_per_m2": {"film": 0.33, "ceramic": 0.54}, "contact_angle_degrees": 59, "metal_surface_energy_J_per_m2": 1.85, "ceramic_surface_energy_mean_of_both_faces_J_per_m2": 3.38, "first_layer_above_highest_ceramic_atom_angstrom": 1.56, "first_layer_to_nearest_ceramic_atom": {"Cu–Si": {"least_angstrom": 2.2, "mean_angstrom": 2.59, "film_atoms": 16, "film_atoms_near_the_least": 8, "near_means_within_angstrom": 0.35}, "Cu–C": {"least_angstrom": 2.07, "mean_angstrom": 2.48, "film_atoms": 16, "film_atoms_near_the_least": 9, "near_means_within_angstrom": 0.35}}, "in_the_top_angstrom_of_a_cell_of_the_bare_face": "3 C and 3 Si", "area_angstrom2": 92.9, "film_principal_strains": [0.0455, 0.011], "angle_as_laid_between_film_shortest_in_plane_bond_and_face_shortest_repeat_degrees": 14.1, "k_mesh": [3, 3, 1], "electron_barrier_with_HSE06_edges_eV": 1.73, "ceramic_HSE06_gap_on_its_mesh_eV": 3.14, "barrier_range_over_the_middle_atoms_eV": 0.77, "barrier_definition": "The bulk's HSE06 conduction edge, lined up on the electrostatic potential at the slab's middle atoms, less the slab's r²SCAN+rVV10 Fermi level. The range is the span of those atoms' line-ups. That span is between single sites of a thin, relaxed slab, and isn't the mean's error. In 173 test designs the innermost atoms alone moved the mean by at most about 0.25 eV.", "bulk_HSE06_and_r2SCAN_edges_seconds_on_16_CPUs": 20, "crystals": ["SiC is indexed in P63mc, with a = 3.075 Å, c = 10.067 Å, as DFT relaxed it. It started from the Materials Project's entry mp-11714, which PET-MAD relaxed first."], "structure_relaxed_by_PET_MAD": {"cell_angstrom": [[-9.224, 0.0, 0.0], [-3.075, -10.067, 0.0], [0.0, 0.0, 28.328]], "elements": ["Si", "Si", "Si", "C", "C", "C", "Si", "Si", "Si", "Si", "Si", "Si", "C", "C", "C", "C", "C", "C", "Si", "Si", "Si", "C", "C", "C", "Si", "Si", "Si", "C", "C", "C", "Si", "Si", "Si", "Si", "Si", "Si", "C", "C", "C", "C", "C", "C", "Si", "Si", "Si", "C", "C", "C", "Si", "Si", "Si", "C", "C", "C", "Si", "Si", "Si", "Si", "Si", "Si", "C", "C", "C", "C", "C", "C", "Si", "Si", "Si", "C", "C", "C", "Si", "Si", "Si", "C", "C", "C", "Si", "Si", "Si", "Si", "Si", "Si", "C", "C", "C", "C", "C", "C", "Si", "Si", "Si", "C", "C", "C", "Cu", "Cu", "Cu", "Cu", "Cu", "Cu", "Cu", "Cu", "Cu", "Cu", "Cu", "Cu", "Cu", "Cu", "Cu", "Cu", "Cu", "Cu", "Cu", "Cu", "Cu", "Cu", "Cu", "Cu", "Cu", "Cu", "Cu", "Cu", "Cu", "Cu", "Cu", "Cu", "Cu", "Cu", "Cu", "Cu", "Cu", "Cu", "Cu", "Cu", "Cu", "Cu", "Cu", "Cu", "Cu", "Cu", "Cu", "Cu", "Cu", "Cu", "Cu", "Cu", "Cu", "Cu", "Cu", "Cu", "Cu", "Cu", "Cu", "Cu", "Cu", "Cu", "Cu", "Cu"], "positions_angstrom": [[-7.687, -2.406, 5.551], [-4.612, -2.406, 5.551], [-1.537, -2.406, 5.551], [-7.687, -0.69, 5.5], [-4.612, -0.69, 5.5], [-1.537, -0.69, 5.5], [-9.224, -9.983, 6.136], [-6.15, -9.983, 6.136], [-3.075, -9.983, 6.136], [-9.224, -5.103, 6.415], [-6.149, -5.103, 6.415], [-3.074, -5.103, 6.415], [-9.224, -8.151, 6.32], [-6.149, -8.151, 6.32], [-3.074, -8.151, 6.32], [-9.224, -3.27, 6.117], [-6.149, -3.27, 6.117], [-3.075, -3.27, 6.117], [-7.686, -7.599, 7.105], [-4.612, -7.599, 7.105], [-10.761, -7.599, 7.105], [-7.687, -5.694, 7.177], [-4.612, -5.694, 7.177], [-10.761, -5.694, 7.177], [-9.224, -2.474, 8.034], [-6.149, -2.474, 8.034], [-3.075, -2.474, 8.034], [-9.224, -0.607, 8.021], [-6.149, -0.607, 8.021], [-3.075, -0.607, 8.021], [-7.687, -10.054, 8.9], [-4.612, -10.054, 8.9], [-10.762, -10.054, 8.9], [-7.687, -5.024, 8.969], [-4.612, -5.024, 8.969], [-1.537, -5.024, 8.969], [-7.687, -8.172, 8.959], [-4.612, -8.172, 8.959], [-10.762, -8.172, 8.959], [-7.687, -3.144, 8.884], [-4.612, -3.144, 8.884], [-1.537, -3.144, 8.884], [-9.224, -7.549, 9.816], [-6.149, -7.549, 9.816], [-3.075, -7.549, 9.816], [-9.224, -5.656, 9.816], [-6.149, -5.656, 9.816], [-3.075, -5.656, 9.816], [-7.681, -2.495, 10.73], [-4.608, -2.496, 10.729], [-1.532, -2.495, 10.725], [-7.685, -0.615, 10.709], [-4.609, -0.617, 10.71], [-1.538, -0.616, 10.707], [-9.222, -10.072, 11.604], [-6.147, -10.071, 11.606], [-3.078, -10.07, 11.601], [-9.225, -5.01, 11.606], [-6.152, -5.01, 11.609], [-3.074, -5.012, 11.604], [-9.224, -8.179, 11.582], [-6.153, -8.177, 11.586], [-3.084, -8.178, 11.582], [-9.217, -3.132, 11.61], [-6.142, -3.132, 11.625], [-3.068, -3.132, 11.61], [-7.69, -7.53, 12.422], [-4.619, -7.531, 12.426], [-10.769, -7.538, 12.413], [-7.693, -5.639, 12.481], [-4.613, -5.646, 12.464], [-10.762, -5.651, 12.466], [-6.13, -2.523, 13.486], [-3.051, -2.528, 13.462], [-9.218, -2.519, 13.462], [-6.144, -0.638, 13.405], [-3.067, -0.638, 13.415], [-9.232, -0.631, 13.398], [-4.606, -0.042, 14.312], [-1.536, -0.018, 14.327], [-7.694, -0.05, 14.306], [-7.695, -4.978, 14.287], [-4.6, -4.985, 14.252], [-1.528, -4.996, 14.262], [-7.688, -8.217, 14.184], [-4.634, -8.194, 14.199], [-10.777, -8.223, 14.162], [-7.682, -3.113, 14.351], [-4.58, -3.142, 14.329], [-1.517, -3.145, 14.313], [-9.243, -7.561, 14.926], [-6.174, -7.482, 14.956], [-3.084, -7.521, 14.95], [-9.232, -5.704, 15.107], [-6.146, -5.641, 15.069], [-3.072, -5.685, 15.063], [-11.209, -5.018, 16.782], [-8.699, -4.402, 16.711], [-15.366, -3.91, 16.563], [-13.02, -3.064, 16.328], [-11.795, -7.671, 17.119], [-9.35, -6.813, 16.996], [-15.982, -6.348, 16.932], [-13.539, -5.734, 16.799], [-12.605, -10.208, 16.6], [-10.167, -9.52, 16.654], [-16.876, -8.804, 16.617], [-14.236, -8.326, 16.853], [-10.483, -2.556, 16.299], [-10.861, -12.077, 16.205], [-17.577, -11.228, 16.511], [-15.108, -10.665, 16.531], [-12.566, -4.58, 18.758], [-10.059, -3.994, 18.712], [-7.532, -3.374, 18.637], [-14.283, -2.749, 18.587], [-13.375, -7.165, 18.85], [-10.815, -6.457, 18.884], [-8.254, -5.842, 18.846], [-15.003, -5.205, 18.795], [-14.083, -9.811, 18.764], [-11.61, -9.238, 18.817], [-9.139, -8.474, 18.731], [-15.851, -7.877, 18.772], [-14.873, -12.252, 18.544], [-12.363, -11.687, 18.584], [-9.869, -11.027, 18.636], [-16.589, -10.358, 18.69], [-13.996, -4.24, 20.772], [-11.497, -3.611, 20.772], [-8.999, -2.982, 20.772], [-6.501, -2.353, 20.772], [-14.764, -6.757, 20.772], [-12.266, -6.128, 20.772], [-9.768, -5.498, 20.772], [-7.27, -4.869, 20.772], [-15.533, -9.274, 20.772], [-13.035, -8.644, 20.772], [-10.537, -8.015, 20.772], [-8.038, -7.386, 20.772], [-16.302, -11.79, 20.772], [-13.804, -11.161, 20.772], [-11.305, -10.532, 20.772], [-8.807, -9.903, 20.772], [-11.177, -5.079, 22.828], [-8.679, -4.45, 22.828], [-15.405, -3.821, 22.828], [-12.907, -3.192, 22.828], [-11.946, -7.596, 22.828], [-9.448, -6.966, 22.828], [-16.174, -6.337, 22.828], [-13.675, -5.708, 22.828], [-12.714, -10.112, 22.828], [-10.216, -9.483, 22.828], [-16.942, -8.854, 22.828], [-14.444, -8.225, 22.828], [-10.408, -2.562, 22.828], [-10.985, -12.0, 22.828], [-17.711, -11.371, 22.828], [-15.213, -10.742, 22.828]]}, "structure_relaxed_by_DFT": {"cell_angstrom": [[-9.224, 0.0, 0.0], [-3.075, -10.067, 0.0], [0.0, 0.0, 28.328]], "elements": ["Si", "Si", "Si", "C", "C", "C", "Si", "Si", "Si", "Si", "Si", "Si", "C", "C", "C", "C", "C", "C", "Si", "Si", "Si", "C", "C", "C", "Si", "Si", "Si", "C", "C", "C", "Si", "Si", "Si", "Si", "Si", "Si", "C", "C", "C", "C", "C", "C", "Si", "Si", "Si", "C", "C", "C", "Si", "Si", "Si", "C", "C", "C", "Si", "Si", "Si", "Si", "Si", "Si", "C", "C", "C", "C", "C", "C", "Si", "Si", "Si", "C", "C", "C", "Si", "Si", "Si", "C", "C", "C", "Si", "Si", "Si", "Si", "Si", "Si", "C", "C", "C", "C", "C", "C", "Si", "Si", "Si", "C", "C", "C", "Cu", "Cu", "Cu", "Cu", "Cu", "Cu", "Cu", "Cu", "Cu", "Cu", "Cu", "Cu", "Cu", "Cu", "Cu", "Cu", "Cu", "Cu", "Cu", "Cu", "Cu", "Cu", "Cu", "Cu", "Cu", "Cu", "Cu", "Cu", "Cu", "Cu", "Cu", "Cu", "Cu", "Cu", "Cu", "Cu", "Cu", "Cu", "Cu", "Cu", "Cu", "Cu", "Cu", "Cu", "Cu", "Cu", "Cu", "Cu", "Cu", "Cu", "Cu", "Cu", "Cu", "Cu", "Cu", "Cu", "Cu", "Cu", "Cu", "Cu", "Cu", "Cu", "Cu", "Cu"], "positions_angstrom": [[-7.687, -2.406, 5.551], [-4.612, -2.406, 5.551], [-1.537, -2.406, 5.551], [-7.687, -0.69, 5.5], [-4.612, -0.69, 5.5], [-1.537, -0.69, 5.5], [-9.224, -9.983, 6.136], [-6.15, -9.983, 6.136], [-3.075, -9.983, 6.136], [-9.224, -5.103, 6.415], [-6.149, -5.103, 6.415], [-3.074, -5.103, 6.415], [-9.224, -8.151, 6.32], [-6.149, -8.151, 6.32], [-3.074, -8.151, 6.32], [-9.224, -3.27, 6.117], [-6.149, -3.27, 6.117], [-3.075, -3.27, 6.117], [-7.686, -7.599, 7.105], [-4.612, -7.599, 7.105], [-10.761, -7.599, 7.105], [-7.687, -5.694, 7.177], [-4.612, -5.694, 7.177], [-10.761, -5.694, 7.177], [-9.224, -2.474, 8.034], [-6.149, -2.474, 8.034], [-3.075, -2.474, 8.034], [-9.224, -0.607, 8.021], [-6.149, -0.607, 8.021], [-3.075, -0.607, 8.021], [-7.687, -10.054, 8.9], [-4.612, -10.054, 8.9], [-10.762, -10.054, 8.9], [-7.687, -5.024, 8.969], [-4.612, -5.024, 8.969], [-1.537, -5.024, 8.969], [-7.687, -8.172, 8.959], [-4.612, -8.172, 8.959], [-10.762, -8.172, 8.959], [-7.687, -3.144, 8.884], [-4.612, -3.144, 8.884], [-1.537, -3.144, 8.884], [-9.224, -7.549, 9.816], [-6.149, -7.549, 9.816], [-3.075, -7.549, 9.816], [-9.224, -5.656, 9.816], [-6.149, -5.656, 9.816], [-3.075, -5.656, 9.816], [-7.682, -2.499, 10.721], [-4.609, -2.5, 10.72], [-1.534, -2.499, 10.716], [-7.686, -0.62, 10.708], [-4.608, -0.621, 10.708], [-1.538, -0.62, 10.706], [-9.22, -10.076, 11.599], [-6.147, -10.074, 11.603], [-3.078, -10.073, 11.597], [-9.226, -5.015, 11.597], [-6.152, -5.014, 11.599], [-3.074, -5.016, 11.594], [-9.223, -8.185, 11.58], [-6.153, -8.182, 11.583], [-3.081, -8.184, 11.579], [-9.22, -3.137, 11.599], [-6.144, -3.137, 11.611], [-3.07, -3.137, 11.599], [-7.689, -7.535, 12.415], [-4.618, -7.535, 12.416], [-10.765, -7.547, 12.408], [-7.693, -5.647, 12.468], [-4.613, -5.654, 12.449], [-10.762, -5.661, 12.454], [-6.133, -2.526, 13.463], [-3.057, -2.53, 13.444], [-9.221, -2.521, 13.443], [-6.143, -0.643, 13.392], [-3.066, -0.643, 13.405], [-9.233, -0.637, 13.386], [-4.606, -0.048, 14.306], [-1.532, -0.023, 14.32], [-7.693, -0.061, 14.301], [-7.701, -4.985, 14.268], [-4.606, -4.999, 14.233], [-1.534, -5.006, 14.243], [-7.687, -8.226, 14.173], [-4.627, -8.203, 14.178], [-10.774, -8.234, 14.156], [-7.685, -3.121, 14.322], [-4.586, -3.156, 14.305], [-1.522, -3.157, 14.286], [-9.24, -7.562, 14.922], [-6.17, -7.496, 14.949], [-3.083, -7.533, 14.948], [-9.238, -5.709, 15.078], [-6.154, -5.653, 15.039], [-3.078, -5.695, 15.036], [-11.184, -5.024, 16.743], [-8.688, -4.403, 16.675], [-15.379, -3.896, 16.559], [-13.026, -3.089, 16.31], [-11.825, -7.65, 17.102], [-9.351, -6.82, 16.987], [-15.962, -6.333, 16.906], [-13.52, -5.709, 16.786], [-12.63, -10.191, 16.562], [-10.204, -9.551, 16.628], [-16.902, -8.804, 16.612], [-14.276, -8.31, 16.841], [-10.498, -2.567, 16.263], [-10.853, -12.058, 16.172], [-17.543, -11.213, 16.481], [-15.094, -10.648, 16.507], [-12.562, -4.56, 18.706], [-10.058, -3.985, 18.67], [-7.54, -3.36, 18.599], [-14.283, -2.729, 18.556], [-13.392, -7.154, 18.813], [-10.824, -6.441, 18.842], [-8.253, -5.824, 18.8], [-15.003, -5.181, 18.75], [-14.096, -9.798, 18.729], [-11.631, -9.227, 18.772], [-9.169, -8.488, 18.688], [-15.874, -7.867, 18.734], [-14.878, -12.234, 18.52], [-12.378, -11.676, 18.546], [-9.879, -11.023, 18.607], [-16.591, -10.35, 18.655], [-13.992, -4.243, 20.709], [-11.493, -3.614, 20.709], [-8.995, -2.985, 20.709], [-6.497, -2.356, 20.709], [-14.76, -6.76, 20.709], [-12.262, -6.131, 20.709], [-9.764, -5.502, 20.709], [-7.266, -4.872, 20.709], [-15.529, -9.277, 20.709], [-13.031, -8.647, 20.709], [-10.532, -8.018, 20.709], [-8.034, -7.389, 20.709], [-16.298, -11.793, 20.709], [-13.799, -11.164, 20.709], [-11.301, -10.535, 20.709], [-8.803, -9.906, 20.709], [-11.173, -5.082, 22.765], [-8.675, -4.453, 22.765], [-15.401, -3.824, 22.765], [-12.903, -3.195, 22.765], [-11.942, -7.599, 22.765], [-9.444, -6.97, 22.765], [-16.17, -6.34, 22.765], [-13.671, -5.711, 22.765], [-12.71, -10.115, 22.765], [-10.212, -9.486, 22.765], [-16.938, -8.857, 22.765], [-14.44, -8.228, 22.765], [-10.404, -2.566, 22.765], [-10.981, -12.003, 22.765], [-17.707, -11.374, 22.765], [-15.209, -10.745, 22.765]]}, "run_times": ["search of a film's placings with PET-MAD (160 atoms): 83 s on 16 vCPUs (Intel Xeon).", "r²SCAN+rVV10 relaxation of a slab, 5 runs (64 to 160 atoms): 43 to 605 s each on 16 vCPUs (AMD EPYC, Intel Xeon).", "r²SCAN+rVV10 levels of a slab (160 atoms): 156 s on 16 vCPUs (Intel Xeon)."]}